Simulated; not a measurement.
{"formula": "ZnS", "space_group": "P3m1", "property": "surface energy and band edges", "of": {"face": "(1 1 -2 0)", "termination": "ZnS, with ZnS at 1.90 Å beneath it as cut"}, "method": {"name": "r²SCAN on a slab, with HSE06 for the band edges that are marked so", "program": "dft", "known_error": "In our tests on ten faces, ionisation energies were on average 0.4 eV off in HSE06 and 0.8 in r²SCAN, and up to 1.1 and 1.7 too low (MgO), and seven faces' affinities 0.3 and 0.4 eV off on average, and up to 0.9 and 1.2; the surface energy is untested."}, "notes": ["The cut breaks 9.7 Zn–S (2.33 Å) bonds per nm², for the two new faces together.", "The slab is bare and stoichiometric. A learned potential (PET-OMat) chose its cut and starting positions, from which r²SCAN relaxed it, with its middle held. A reconstruction may have been missed.", "The remaining notes are on the crystal's structure and ground state.", "The gap in r²SCAN is typically 20 to 30% too narrow, by our tests."], "values": {"surface_energy_J_per_m2": 0.52, "ionisation_energy_eV": 6.32, "electron_affinity_eV": 3.58, "ionisation_energy_hse06_eV": 6.76, "electron_affinity_hse06_eV": 3.36, "gap_at_face_eV": 2.74, "tensile_surface_stress_averaged_over_directions_N_per_m": 0.2, "outer_atoms_move_out_from_slab_middle_A": {"Zn": -0.43, "S": 0.12}}, "measured": ["Measured on ZnS (zincblende, F-43m): electron affinity 3.9 eV.", "Measured on ZnS (cubic, F-43m): electron affinity 3.9 eV (298 K).", "Measured on ZnS (phase not stated): electron affinity 3.9 eV (300 K).", "Measured on ZnS (phase not stated): ionisation energy 7.5 eV (photothreshold).", "Measured on ZnS (phase not stated): ionisation energy 7.5 eV."], "structure": {"cell": {"a": 3.809, "c": 24.933}, "sites": [["Zn", "1a", 0, 0, 0], ["Zn", "1a", 0, 0, 0.2502], ["Zn", "1a", 0, 0, 0.5004], ["Zn", "1b", "1/3", "2/3", 0.125], ["Zn", "1b", "1/3", "2/3", 0.3754], ["Zn", "1b", "1/3", "2/3", 0.7502], ["Zn", "1c", "2/3", "1/3", 0.6252], ["Zn", "1c", "2/3", "1/3", 0.8752], ["S", "1a", 0, 0, 0.0936], ["S", "1a", 0, 0, 0.3439], ["S", "1a", 0, 0, 0.594], ["S", "1b", "1/3", "2/3", 0.2187], ["S", "1b", "1/3", "2/3", 0.4691], ["S", "1b", "1/3", "2/3", 0.8439], ["S", "1c", "2/3", "1/3", 0.7188], ["S", "1c", "2/3", "1/3", 0.9688]], "relaxed_in": "r²SCAN", "starting_structure": "a calculated one from the Materials Project", "slab": {"atoms": 144, "thickness_A": 17.1, "surface_cell": {"a": 6.6, "b": 24.93, "gamma": 90.0}}}, "ground_state": {"method": "r²SCAN", "program": "dft", "energy_above_hull_meV_per_atom": 0, "magnetic_order": "none"}, "run_times": {"this_property": ["The learned potential PET-OMat, first guess at the structure, which DFT may not use (16 atoms): 10 s on 4 vCPUs (AMD EPYC).", "The learned potential PET-OMat, screening and relaxations of candidate slabs, 5 runs: from 40 s (at most 128 atoms, 1 face) to 6.7 min (at most 128 atoms, 14 faces) on 16 vCPUs, summing to 12 min.", "r²SCAN relaxation in a fixed cell, 7 runs (cell with vacuum): from 31 s (96 atoms, 3 k-points, 3 steps) to 3.0 min (96 atoms, 20 k-points, 3 steps) on 16 vCPUs (AMD EPYC), summing to 9.0 min.", "r²SCAN single point, 22 runs: from 22 s (96 atoms, 2 k-points, cell with vacuum) to 21 min (144 atoms, 27 k-points, cell with vacuum) on 16 vCPUs, summing to 94 min.", "r²SCAN single point, 5 runs (16 atoms): from 19 s (48 k-points) to 66 s (176 k-points) on 4 vCPUs (AMD EPYC), summing to 2.6 min.", "r²SCAN single point with band energies, 3 runs (cell with vacuum): from 3.5 min (96 atoms, 16 k-points, bands at 15 k-points) to 5.5 min (96 atoms, 45 k-points, bands at 15 k-points) on 16 vCPUs (AMD EPYC), summing to 14 min.", "r²SCAN single point with band energies (16 atoms, 36 k-points, bands at 1 k-point): 10 s on 4 vCPUs (AMD EPYC).", "HSE06 single point, 4 runs: from 18 s (16 atoms, 36 k-points) to 4.4 min (64 atoms, 6 k-points, cell with vacuum) on 16 vCPUs (AMD EPYC), summing to 10 min.", "Together these used 37 vCPU-hours.", "These runs were for 7 cuts of its faces together."]}}